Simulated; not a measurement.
{"formula": "Sr2Pd3In", "space_group": "P6_3/mmc", "property": "electric field gradients and quadrupole couplings", "method": {"name": "r²SCAN", "program": "our DFT code", "known_error": "In our tests on 74 crystals, 83 quadrupole couplings of various elements lay typically 10% from the measured ones, and within 25% four times in five, though small ones can be far off."}, "notes": ["The gradients are for atoms at rest. Vzz is the tensor's principal value of largest size. A coupling is the size of eQVzz/h, for the isotope's tabulated quadrupole moment Q (Stone, IAEA, INDC(NDS)-0833, 2021).", "Spin–orbit coupling is left out, which can move the gradients at and beside In. In our tests it moved some heavy elements' by next to nothing, and Bi's in Bi₂Se₃ by over half.", "The gradient at Pd is what is left of large parts that cancel. In our repeats of gradients over 0.3 × 10²¹ V/m² that passed our other checks, our DFT code's and VASP's sizes differed by over a quarter at 3 of 36 sites of Pd and 12 of 55 of Pt."], "caution": "Some of these results are doubtful; see the notes after them.", "structure": {"cell": {"a": 5.848, "c": 8.87}, "sites": [["Sr", "4f", "1/3", "2/3", 0.0653], ["Pd", "6h", 0.8297, 0.6594, 0.25], ["In", "2a", 0, 0, 0]], "relaxed_in": "r²SCAN", "starting_structure": "a calculated one from the Alexandria database"}, "values": {"sites": {"Sr": {"Vzz_1e21_V_per_m2": 0.87, "asymmetry": 0.0, "isotope": "87Sr", "quadrupole_coupling_size_MHz": 6.41, "highest_NQR_line_MHz": 1.07}, "Pd": {"Vzz_1e21_V_per_m2": -8.81, "asymmetry": 0.14, "isotope": "105Pd", "quadrupole_coupling_size_MHz": 141, "highest_NQR_line_MHz": 42.0}, "In": {"Vzz_1e21_V_per_m2": -7.03, "asymmetry": 0.0, "Vzz_axis": "along c", "isotope": "115In", "quadrupole_coupling_size_MHz": 131, "highest_NQR_line_MHz": 21.9}}}, "ground_state": {"method": "r²SCAN", "program": "our DFT code", "energy_above_hull_meV_per_atom": 45, "magnetic_order": "none"}, "notes_on_the_results": {"notes": ["By Löwdin's projections, In's p orbital along the axis of Vzz holds 0.74 electrons, and the two across it 0.70 each on average. These counts move charge from anions to cations, so they compare only between sites with like neighbours, and to about 0.03 electron. In our tests an imbalance of under 0.2 electron followed the gradient poorly.", "At Sr and Pd, a coarser mesh of k-points may change the gradient by up to a quarter, or by 0.04 × 10²¹ V/m² where it is small.", "The remaining notes are on the crystal's structure and ground state.", "Another structure of this formula, one from Alexandria in space group R-3m, lies 25 meV per atom below the crystal."]}, "run_times": {"this_property": ["Our DFT code, r²SCAN single point with electric field gradients (12 atoms, 847 k-points): 14 s on 16 vCPUs (Intel Xeon).", "Our DFT code, r²SCAN single point with electric field gradients (12 atoms, 486 k-points): 38 s on 4 vCPUs (Intel Xeon).", "Our DFT code, r²SCAN single point (12 atoms, 486 k-points): 61 s on 4 vCPUs (Intel Xeon).", "Together these used 10 vCPU-minutes."]}}